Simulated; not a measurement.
{"title": "Surface group's replacement, on α-cristobalite SiO₂(101) with 4.9 single silanols per nm²: HCOOH replaces a surface OH with O₂CH, releasing H₂O", "sort": "surface group's replacement", "process": "Steps of this sort occur in a surface's treatment before or during atomic layer deposition. These molecules and this surface are one of many combinations that were calculated for comparison, and need not be a working process.", "equation": "OH* + HCOOH → O₂CH* + H₂O", "notation": "A star marks what is bound to the surface.", "surface": "α-cristobalite SiO₂(101) with 4.9 single silanols per nm²", "molecules": ["HCOOH, formic acid", "H₂O, water"], "series": [{"series": "on several surfaces: HCOOH replaces a surface OH with O₂CH, releasing H₂O", "what_changes": "the surface", "here": "α-cristobalite SiO₂(101) with 4.9 single silanols per nm²"}, {"series": "on α-cristobalite SiO₂(101) with 4.9 single silanols per nm²: HY replaces a surface OH with Y, releasing H₂O", "what_changes": "the molecule HY", "here": "HCOOH"}], "method": {"slab": "The slab was cut from the bulk crystal, with two sheets of tetrahedra. Its lowest layers are held at the bulk's places, and their cut bonds are capped with H. Its top was annealed with the learned potential PET-MAD-S 1.6, and r²SCAN+rVV10 then chose among several forms. The cell has r²SCAN+rVV10's own lattice constants. For this record DFT relaxed all but the 40 held atoms of the slab's 112 (Si₃₂H₁₆O₆₄), in a periodic cell of 12.86 by 12.86 Å at 99° (1.63 nm²) that is 25 Å high. Any DFT that went into making the slab beforehand, as for its lattice constants, was done in our DFT code, another plane-wave PAW code.", "dft": "Plane-wave PAW DFT in VASP 6.6.1, with a cutoff of 500 eV, the Γ point alone, Gaussian smearing of 0.01 eV and a dipole correction. Each gas is one molecule in a box, at the same cutoff. The PAW datasets are VASP's C_GW_new, H_GW, O_GW_new and Si, whose projectors are applied in real space on slabs. Structures were converged on r²SCAN+rVV10's own forces, to 0.03 eV/Å unless a doubt says otherwise, by our optimiser, in which a learned potential only chooses the next point. Each energy is then a single point from a fresh start, with its total moment held at a whole number. Where a closed shell on a slab had orbitals that polarise easily, or a narrow gap, a start with opposed moments was tried too, and a triplet if that won, if the gap was narrow or, in r²SCAN+rVV10, if one atom had filled and empty levels close together. A molecule with a small gap was tried at other total moments. Other methods began from r²SCAN+rVV10's moments, and on a slab kept an open shell's total. The lowest state is given, and that search can miss a lower one. The values in HSE06-D3(BJ), rev-vdW-DF2 and RPBE are such single points on r²SCAN+rVV10's structures, and not those methods' own minima or saddles. RPBE has no dispersion term, so can put a state that dispersion binds, as it does a large adsorbed molecule, far too high. Short launches in RPBE start each run, seed its spins, and print the charges of r²SCAN+rVV10's orbitals, which they then hold still. Their energies and forces, of which VASP can warn, aren't used.", "search": "Paths were searched with the potential PET-MAD (PET-MAD-S 1.6, learned from r²SCAN without spin), with D3(BJ) added. From 4 choices of reacting atoms it relaxed 215 poses with the bonds half made, tried to climb from 27 of them to saddles, and drove the bonds from 20 other starts, and found 45 paths, repeats included. The choices were of these sorts: in place of an OH bonded to one Si, with the molecule's hydrogen going straight to the OH; in place of an OH bonded to one Si, with the acid's other oxygen binding. A second learned potential made 136 further searches for saddles and relaxed 200 poses of the adsorbed gas. The path that is given began as the second potential's proposal. 8 of the lowest paths were then tried in DFT. The record gives one that runs downhill from the gas if there is one, and otherwise the lowest, preferring those without side reactions. Each saddle has a negative curvature in DFT, and was followed down on both sides. A lower path, or another reaction altogether, may exist. Any barrier between the gas and the path's start wasn't searched for in DFT.", "clusters": "A value “on a cluster” is the slab's in HSE06-D3(BJ), plus the named method's less HSE06-D3(BJ)'s on CH6O6Si, which is cut from each structure around the reacting atoms, with H on its 3 cut bonds. A gas is its own cluster. Those runs are PySCF's, all-electron and scalar-relativistic (X2C), with density fitting and no counterpoise correction. The functionals are in x2c-TZVPPall with added diffuse functions, and the VV10 and rVV10 terms are evaluated on densities that were converged without them. CCSD(T) is on restricted Hartree–Fock orbitals in x2c-TZVPPall, with a frozen core, and without the empty natural orbitals that MP2 and HSE06 hardly fill. MP2 adds those orbitals and the step to x2c-QZVPPall with diffuse functions, without extrapolating. Whatever the cluster leaves out, such as most of a molecule's binding by dispersion, stays the hybrid's. As a test of the cut, the change from r²SCAN+rVV10 to HSE06-D3(BJ) in the reaction energy differs by 0.04 eV between cluster and slab, or 36% of that value. In six other cases, ωB97M-V's values on a cluster lay a mean 0.07 eV (6%) from its values on the whole slab in our DFT code, mostly binding more, and 0.19 eV (25%) for one adsorption.", "zero_point_terms": "They are harmonic, from the vibrations of 11 atoms at and around the reacting bonds, with all the others held. Each is for r²SCAN+rVV10's own states, and needn't suit a method whose value is between others. DFT's are from central differences of 0.03 Å, which soften the turning of an X–H, so that a free H₂'s or HF's reads up to about 200i cm⁻¹. "}, "known_errors": ["This sort of step hasn't been checked against measurements. Where 17 of our saddles' energies from the gas were set against experiments, mostly for small molecules on silicon and metals, r²SCAN+rVV10 was off by 0.38 eV on average (70% of their mean size), and too low in 16. On the same structures the error was 0.30 eV (55%) in rev-vdW-DF2, 0.28 eV (51%) in RPBE. These checks, and any counts of repeated searches, are from calculations in our DFT code, another code. On our DFT code's structures for 81 cases, VASP's barriers and energies differed from that code's by a mean 0.016 eV in r²SCAN+rVV10 (1.4% of their mean size), by 0.009 eV or less in HSE06-D3(BJ) and RPBE (under 1%), and by 0.031 eV in rev-vdW-DF2 (3%). In the 38 quickest of 64 cases that were repeated whole, r²SCAN+rVV10's values differed by a median 0.013 eV (1%). But three of those searches ended with another path or site, and had values up to fourfold, or 1.5 eV, apart.", "In 97 random steps of this kind, searched with one potential, a second search with twice the tries found a path more than 0.1 eV lower, or one with no barrier, in 16, where barriers averaged 0.9 eV. Three slower ones hadn't ended, and neither search can find a mechanism that wasn't among its routes.", "In our DFT code, a finer k-mesh moved barriers and reaction energies by under 0.01 eV on average (under 1%), and by 0.17 eV at most.", "Energies are electronic ones, extrapolated to no smearing, with no zero-point, thermal or entropy terms and no spin–orbit coupling. They hold for this slab and coverage, and the slab's size wasn't varied for this case."], "doubts": ["Some of these results are doubtful; see the notes after them."], "reacting_bonds": {"site_and_mechanism": "in place of an OH bonded to one Si, with the acid's other oxygen binding", "bonds_to_form": ["H116–O105", "Si81–O115"], "bonds_to_break": ["O113–H116", "Si81–O105"]}, "outcome": "One saddle was found on the path.", "values": [{"quantity": "barrier, for a part of the step", "definition": "The energy of the saddle less that of the adsorbed complex. The path itself starts 0.15 eV above the latter, and no barrier between those two was calculated.", "eV": {"r²SCAN+rVV10": 1.11, "CCSD(T) on a cluster": 1.17, "HSE06-D3(BJ)": 1.19, "rev-vdW-DF2": 1.18, "RPBE": 1.49, "ωB97M-V on a cluster": 1.11}, "agreement": "The slab's 3 methods with dispersion span 0.08 eV, or 7% of r²SCAN+rVV10's value.", "zero_point_term_to_add_eV": {"r²SCAN+rVV10": -0.01}}, {"quantity": "saddle's energy from the gas, for a part of the step", "definition": "The energy of the saddle less that of the reactants apart. It's negative where the saddle lies below the gas's level.", "eV": {"r²SCAN+rVV10": 0.23, "CCSD(T) on a cluster": 0.32, "HSE06-D3(BJ)": 0.34, "rev-vdW-DF2": 0.37, "RPBE": 1.12, "ωB97M-V on a cluster": 0.26}, "agreement": "The slab's 3 methods with dispersion agree on the sign, and span 0.14 eV, or 61% of r²SCAN+rVV10's value. RPBE, without dispersion, has the same sign as r²SCAN+rVV10.", "zero_point_term_to_add_eV": {"r²SCAN+rVV10": 0.05}}, {"quantity": "reverse barrier, for a part of the step", "definition": "The energy of the saddle less that of the path's end.", "eV": {"r²SCAN+rVV10": 0.66, "CCSD(T) on a cluster": 0.77, "HSE06-D3(BJ)": 0.74, "rev-vdW-DF2": 0.69, "RPBE": 0.98, "ωB97M-V on a cluster": 0.7}, "agreement": "The slab's 3 methods with dispersion span 0.08 eV, or 12% of r²SCAN+rVV10's value.", "zero_point_term_to_add_eV": {"r²SCAN+rVV10": 0.01}}, {"quantity": "adsorption energy", "definition": "The energy of the adsorbed complex less that of the reactants apart. It's negative where the gas binds, before it reacts. Only places near the reacting sites were searched.", "eV": {"r²SCAN+rVV10": -0.87, "CCSD(T) on a cluster": -0.85, "HSE06-D3(BJ)": -0.85, "rev-vdW-DF2": -0.81, "RPBE": -0.36, "ωB97M-V on a cluster": -0.85}, "agreement": "The slab's 3 methods with dispersion agree on the sign, and span 0.06 eV, or 7% of r²SCAN+rVV10's value. RPBE, without dispersion, has the same sign as r²SCAN+rVV10.", "zero_point_term_to_add_eV": {"r²SCAN+rVV10": 0.06}}, {"quantity": "reaction energy", "definition": "The energy of the products apart less that of the reactants apart. It's negative where the step releases energy. The surface after was relaxed from this path's end, and may not be in its lowest form.", "eV": {"r²SCAN+rVV10": 0.11, "CCSD(T) on a cluster": 0.04, "HSE06-D3(BJ)": 0.07, "rev-vdW-DF2": 0.14, "RPBE": 0.26, "ωB97M-V on a cluster": 0.06}, "agreement": "The slab's 3 methods with dispersion agree on the sign, and span 0.07 eV, or 64% of r²SCAN+rVV10's value. RPBE, without dispersion, has the same sign as r²SCAN+rVV10.", "zero_point_term_to_add_eV": {"r²SCAN+rVV10": -0.06}}, {"quantity": "reaction energy before anything leaves", "definition": "The energy of the path's end less that of the reactants apart.", "eV": {"r²SCAN+rVV10": -0.43, "CCSD(T) on a cluster": -0.45, "HSE06-D3(BJ)": -0.41, "rev-vdW-DF2": -0.32, "RPBE": 0.15, "ωB97M-V on a cluster": -0.43}, "agreement": "The slab's 3 methods with dispersion agree on the sign, and span 0.11 eV, or 26% of r²SCAN+rVV10's value. RPBE, without dispersion, has the opposite sign to r²SCAN+rVV10.", "zero_point_term_to_add_eV": {"r²SCAN+rVV10": 0.04}}, {"quantity": "desorption energy of what leaves", "definition": "The energy of the products apart less that of the path's end. It includes the surface's relaxation afterwards, and no barrier to it was searched for.", "eV": {"r²SCAN+rVV10": 0.54, "CCSD(T) on a cluster": 0.48, "HSE06-D3(BJ)": 0.48, "rev-vdW-DF2": 0.47, "RPBE": 0.12, "ωB97M-V on a cluster": 0.5}, "agreement": "The slab's 3 methods with dispersion agree on the sign, and span 0.07 eV, or 13% of r²SCAN+rVV10's value. RPBE, without dispersion, has the same sign as r²SCAN+rVV10.", "zero_point_term_to_add_eV": {"r²SCAN+rVV10": -0.1}}], "notes": ["Where two minima follow each other on the path, the saddle between them wasn't located. They can differ in conformation or in bonding.", "A separate search over sites and conformers found no product of this equation alone that lies more than 0.05 eV below this path's.", "No rate is given, since the barrier or the vibrations that were calculated don't support one.", "HSE06-D3(BJ)'s exact exchange is on VASP's coarser grid (PRECFOCK = Fast). "], "states": {"about": "All of these are r²SCAN+rVV10's, unless a key names another method. An atom's number is its place in the cell, and a bonded neighbour is any atom within about 1.3 times the sum of the covalent radii, which at a saddle can be a mere contact. Energies count from the surface before the step, with any arriving gas far away. An imaginary wavenumber is from DFT's curvature along a direction that the optimiser's model gave, so its size is roughly a lower limit. Stiff vibrations are the harmonic ones above 1300 cm⁻¹, of the atoms around the reacting bonds alone. A slab's gap and edges are those of the whole thin slab at its k-points, surface states and underside included, so they aren't the material's own. Where a molecule has no bound empty level, its LUMO is a state of its box. The dipole is the whole cell's, and is positive where its positive end is on top. Bader's charges are from VASP's smooth valence density, in basins that critic2 found, and in tests lay up to 0.23 e from those of our DFT code (about 6% of Si's, and 10% of H's). ", "in_order": [{"state": "the surface before the step", "is": "a minimum", "lengths_Å": {"Si81–O105": 1.63}, "stiff_vibrations_per_cm": [3772], "bonded_neighbours_Å": {"Si81": "O85 1.62, O78 1.62, O57 1.62, O105 1.63", "O105": "H109 0.96, Si81 1.63"}, "bader_charges_e": {"Si81": 3.24, "O105": -1.47}, "gap_eV": {"r²SCAN+rVV10": 6.71, "HSE06-D3(BJ)": 7.75}, "band_edges_from_the_vacuum_eV": {"r²SCAN+rVV10": {"highest_filled": -8.31, "lowest_empty": -1.59}, "HSE06-D3(BJ)": {"highest_filled": -9.19, "lowest_empty": -1.44}}, "dipole_e_Å": -0.1}, {"state": "the arriving gas", "is": "a molecule of CH₂O₂", "lengths_Å": {"O113–H116": 0.97}, "stiff_vibrations_per_cm": [1392, 1813, 3029, 3675], "bonded_neighbours_Å": {"O113": "H116 0.97, C114 1.34", "O115": "C114 1.20", "H116": "O113 0.97"}, "bader_charges_e": {"O113": -1.19, "O115": -1.2, "H116": 0.64}, "homo_lumo_gap_eV": {"r²SCAN+rVV10": 6.05, "HSE06-D3(BJ)": 7.46}}, {"state": "the adsorbed complex", "is": "a minimum off the path, the lowest that was found with the gas whole, which may lie at another site", "energy_eV": -0.87, "lengths_Å": {"O113–H116": 1.0, "H116–O98": 1.63, "O115–H104": 1.73}, "stiff_vibrations_per_cm": [1395, 1423, 1715, 3028, 3066, 3740], "bonded_neighbours_Å": {"O98": "H102 0.97, Si74 1.65", "H104": "O100 0.98", "O113": "H116 1.00, C114 1.30", "O115": "C114 1.22", "H116": "O113 1.00"}, "bader_charges_e": {"O98": -1.49, "H104": 0.69, "O113": -1.24, "O115": -1.24, "H116": 0.7, "sum over the atoms from the gas": 0.0}, "gap_eV": {"r²SCAN+rVV10": 6.1, "HSE06-D3(BJ)": 7.51}, "dipole_e_Å": 0.06}, {"state": "the path's start", "is": "a minimum", "energy_eV": -0.72, "lengths_Å": {"H116–O105": 1.83, "Si81–O115": 3.84, "O113–H116": 0.99, "Si81–O105": 1.64}}, {"state": "intermediate 1", "is": "a minimum", "energy_eV": 0.22, "lengths_Å": {"H116–O105": 0.98, "Si81–O115": 1.73, "O113–H116": 2.47, "Si81–O105": 2.05}}, {"state": "the saddle", "is": "a saddle", "energy_eV": 0.23, "lengths_Å": {"H116–O105": 0.97, "Si81–O115": 1.7, "O113–H116": 2.63, "Si81–O105": 2.32}, "angles_deg": {"O113–H116–O105": 106, "Si81–O105–H116": 123, "O105–Si81–O115": 75}, "stiff_vibrations_per_cm": [1407, 1617, 1725, 3022, 3553, 3658], "bonded_neighbours_Å": {"Si81": "O78 1.62, O57 1.63, O85 1.63, O115 1.70", "O105": "H116 0.97, H109 0.97", "O113": "C114 1.21", "O115": "C114 1.32, Si81 1.70", "H116": "O105 0.97"}, "bader_charges_e": {"Si81": 3.25, "O105": -1.35, "O113": -1.23, "O115": -1.37, "H116": 0.67}, "gap_eV": {"r²SCAN+rVV10": 5.86, "HSE06-D3(BJ)": 7.18}, "dipole_e_Å": 0.1}, {"state": "the path's end", "is": "a minimum", "energy_eV": -0.43, "lengths_Å": {"H116–O105": 0.96, "Si81–O115": 1.66, "O113–H116": 3.16, "Si81–O105": 4.31}, "stiff_vibrations_per_cm": [1411, 1638, 1701, 3112, 3642, 3788], "bonded_neighbours_Å": {"Si81": "O78 1.60, O85 1.60, O57 1.61, O115 1.66", "O105": "H116 0.96, H109 0.97", "O113": "C114 1.21", "O115": "C114 1.33, Si81 1.66", "H116": "O105 0.96"}, "bader_charges_e": {"Si81": 3.25, "O105": -1.28, "O113": -1.24, "O115": -1.4, "H116": 0.63}, "gap_eV": {"r²SCAN+rVV10": 5.53, "HSE06-D3(BJ)": 7.0}, "dipole_e_Å": -0.19}, {"state": "the surface after the step", "is": "a minimum", "lengths_Å": {"Si81–O115": 1.67}, "stiff_vibrations_per_cm": [1407, 1723, 3048], "bonded_neighbours_Å": {"Si81": "O85 1.60, O78 1.60, O57 1.61, O115 1.67", "O113": "C114 1.21", "O115": "C114 1.32, Si81 1.67"}, "bader_charges_e": {"Si81": 3.25, "O113": -1.22, "O115": -1.39}, "gap_eV": {"r²SCAN+rVV10": 5.8, "HSE06-D3(BJ)": 7.21}, "band_edges_from_the_vacuum_eV": {"r²SCAN+rVV10": {"highest_filled": -8.01, "lowest_empty": -2.22}, "HSE06-D3(BJ)": {"highest_filled": -8.93, "lowest_empty": -1.72}}, "dipole_e_Å": 0.06}, {"state": "the leaving gas", "is": "a molecule of H₂O", "lengths_Å": {"H116–O105": 0.96}, "stiff_vibrations_per_cm": [1632, 3780, 3884], "bonded_neighbours_Å": {"O105": "H109 0.96, H116 0.96", "H116": "O105 0.96"}, "bader_charges_e": {"O105": -1.23, "H116": 0.61}, "homo_lumo_gap_eV": {"r²SCAN+rVV10": 7.19, "HSE06-D3(BJ)": 7.95}}]}, "structures": {"about": "Positions in Å of the reacting groups and the atoms that hold them, with the vacuum along +z. The slab is periodic in its plane, so two bonded atoms may be printed a cell apart. The minima and saddles are r²SCAN+rVV10's.", "the path's start": "O57 5.26 11.03 11.74; O78 3.83 13.13 12.36; Si81 5.13 12.27 12.77; O85 6.43 13.20 12.82; O105 4.91 11.79 14.33; H109 4.37 11.00 14.45; O113 3.58 14.00 15.40; C114 4.19 15.18 15.34; O115 5.35 15.36 15.04; H116 4.18 13.27 15.11; H117 3.50 15.99 15.61", "the saddle": "O57 5.45 11.19 11.88; O78 3.74 13.10 12.46; Si81 5.09 12.37 12.95; O85 6.33 13.42 12.80; O105 3.76 10.61 13.68; H109 4.13 9.73 13.87; O113 3.24 13.10 15.35; C114 4.37 12.71 15.55; O115 5.25 12.35 14.64; H116 2.96 10.74 14.21; H117 4.78 12.61 16.56", "the path's end": "O57 5.30 11.13 11.76; O78 3.83 13.21 12.36; Si81 5.13 12.37 12.77; O85 6.42 13.31 12.84; O105 3.20 9.58 15.43; H109 3.75 8.99 14.88; O113 3.00 12.66 15.08; C114 4.04 12.06 15.26; O115 4.95 11.79 14.32; H116 2.33 9.57 15.03; H117 4.37 11.69 16.23"}, "notes_on_the_results": {"doubts": ["O113–H116 parted between the path's start and intermediate 1, where no saddle was located, so the saddles given are those of other parts of the step.", "Intermediate 1 lies 0.94 eV above the path's start. No path up to it was converged, so a higher saddle may lie there."]}, "run_times": ["search for the step's paths with the learned potential PET-MAD and D3(BJ) (117 atoms): 3,281 s on 16 vCPUs (Intel Xeon).", "first guesses at the step's saddles with the learned potential PET-MAD and D3(BJ) (117 atoms): 269 s on 16 vCPUs (Intel Xeon).", "searches for saddles and their ends with a learned potential, and not DFT, 3 runs (117 atoms): 15 to 180 s each on one shared H100.", "relaxations with a learned potential, and not DFT, 2 runs (114 to 117 atoms): 14 to 51 s each on one shared H100.", "checks of the proposed structures with the learned potential PET-MAD and D3(BJ), 2 runs (117 atoms): 43 to 254 s each on 8 vCPUs (AMD EPYC).", "search for the lowest product with the learned potential PET-MAD and D3(BJ) (117 atoms): 388 s on 16 vCPUs (Intel Xeon).", "single points of a molecule or a capped cluster in HSE06-D3(BJ), ωB97M-V, r²SCAN+rVV10, in a triple-zeta basis, in PySCF, 7 runs (3 to 14 atoms): 7 to 100 s each on 8 vCPUs (AMD EPYC, Intel Xeon).", "CCSD(T) of a molecule or a capped cluster in a triple-zeta basis, with MP2 in a quadruple-zeta one, in PySCF, 3 runs (3 to 9 atoms): 8 to 42 s each on 8 vCPUs (AMD EPYC, Intel Xeon).", "CCSD(T) of a molecule or a capped cluster in a triple-zeta basis, with MP2 in a quadruple-zeta one, in PySCF, 4 runs (11 to 14 atoms): 115 to 226 s each on 16 vCPUs (Intel Xeon)."]}